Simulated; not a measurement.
{"formula": "Lu2Pd2In", "space_group": "P4/mbm", "property": "plasma frequency and Fermi velocity", "method": {"name": "r²SCAN", "program": "The DFT code and BoltzTraP2 26.3.1", "known_error": "In our tests on 28 metals, its plasma frequencies missed the measured ones by 13% in the median and were mostly too high, most of all in the magnets Fe and FeSn, at 1.7 and 2.6 times the measured."}, "notes": ["BoltzTraP2 interpolated the bands from 665 irreducible k-points. The sums over the Fermi surface are at 300 K, without spin–orbit coupling. The plasma frequency is Drude's, unscreened. All electrons are taken to have one mean free path λ, which isn't calculated. Correlations that make electrons heavier are left out."], "caution": "The crystal's structure or ground state is in some doubt; see the notes after the results.", "structure": {"cell": {"a": 7.624, "c": 3.577}, "sites": [["Lu", "4g", 0.1718, 0.6718, 0], ["Pd", "4h", 0.3714, 0.8714, 0.5], ["In", "2b", 0, 0, 0.5]], "relaxed_in": "r²SCAN", "starting_structure": "a calculated one from the Materials Project"}, "values": {"plasma_frequency_eV": 3.67, "rms_fermi_velocity_1e5_m_per_s": 4.8, "resistivity_times_mean_free_path_1e-16_ohm_m2": 19.7, "lowest_plasma_frequency_eV": 3.21, "highest_plasma_frequency_eV": 4.44, "resistivity_times_mean_free_path_along_best_axis_1e-16_ohm_m2": 15.2, "resistivity_times_mean_free_path_along_worst_axis_1e-16_ohm_m2": 23.2}, "ground_state": {"method": "r²SCAN", "program": "dft", "energy_above_hull_meV_per_atom": 0, "magnetic_order": "none"}, "notes_on_the_results": {"notes": ["The plasma frequency is 3.21 eV in the ab plane and 4.44 along c, with a root mean square of 3.67. On their own k-mesh, these sums have 0.47 states per eV and atom at the Fermi level.", "The resistivity times λ is 23.2 × 10⁻¹⁶ Ω m² in the ab plane and 15.2 along c, with a harmonic mean of 19.7.", "The remaining notes are on the crystal's structure and ground state.", "Learned potentials relaxed some other structures of this formula and put them higher, and DFT didn't calculate them, so one may still be lower."]}, "run_times": {"this_property": ["r²SCAN single point with band energies (10 atoms, 275 k-points, bands at 48 k-points): 26 s on 4 vCPUs (AMD EPYC).", "r²SCAN single point with band energies, 6 runs (10 atoms, 275 k-points): from 13 s (bands at 110 k-points) to 30 s (bands at 665 k-points) on 16 vCPUs (AMD EPYC), summing to 2.0 min.", "BoltzTraP2, band interpolation and Boltzmann transport, 4 runs (10 atoms, 8 bands): from 6 s (48 irreducible k-points) to 8 s (665 irreducible k-points) on 4 vCPUs (AMD EPYC), summing to 27 s.", "Together these used 35 vCPU-minutes."]}}